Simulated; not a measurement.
{"formula": "Cs3NbSe4", "space_group": "Pnma", "property": "spin–orbit splittings at the band edges", "method": {"name": "r²SCAN with spin–orbit coupling", "program": "dft", "known_error": "In our tests on 11 semiconductors with no atom heavier than tellurium, r²SCAN's split-off energies were typically 5% under the measured ones (in Carrier and Wei, arXiv:cond-mat/0403409), while its gaps are usually too narrow, and its spin splittings have had only one test against measurement (Sakano et al., arXiv:1205.3005)."}, "notes": ["The bands, and so the gap, were made self-consistent with spin–orbit coupling, with no atom moved.", "The crystal has an inversion, which with time reversal keeps every level twofold, so no band's spins are split.", "The remaining notes are on the crystal's structure and ground state.", "The gap in r²SCAN+rVV10 is typically 20 to 30% too narrow, by our tests."], "caution": "The crystal's structure or ground state is in some doubt; see the notes after the results.", "values": {"r²SCAN_gap_without_the_coupling_eV": 2.42, "r²SCAN_gap_with_the_coupling_eV": 2.4, "valence_top_at": "Γ", "conduction_bottom_at": "Γ", "valence_spin_splitting_meV": 0, "valence_spin_splitting_coefficient_α_eV_Å": 0, "conduction_spin_splitting_meV": 0, "conduction_spin_splitting_coefficient_α_eV_Å": 0}, "structure": {"cell": {"a": 10.241, "b": 11.822, "c": 10.249}, "sites": [["Cs", "4c", 0.1449, 0.25, 0.093], ["Cs", "8d", 0.0462, 0.5398, 0.2935], ["Nb", "4c", 0.2205, 0.25, 0.5203], ["Se", "4c", 0.0029, 0.25, 0.4303], ["Se", "4c", 0.2058, 0.25, 0.7536], ["Se", "8d", 0.1672, 0.5817, 0.9532]], "relaxed_in": "r²SCAN+rVV10", "starting_structure": "a measured one from the Crystallography Open Database"}, "ground_state": {"method": "r²SCAN+rVV10", "program": "dft", "energy_above_hull_meV_per_atom": 0, "magnetic_order": "none"}, "notes_on_the_results": {"notes": ["Without the coupling, neither edge is a threefold level that lies clear of the other bands, so no split-off energy is given.", "The remaining notes are on the crystal's structure and ground state.", "Learned potentials relaxed some other structures of this formula and put them higher, and DFT didn't calculate them, so one may still be lower."]}, "run_times": {"this_property": ["r²SCAN single point (32 atoms, 8 k-points): 39 s on 4 vCPUs (Intel Xeon).", "r²SCAN single point (32 atoms, 36 k-points): 14 s on 16 vCPUs (AMD EPYC).", "r²SCAN single point with band energies, 2 runs (32 atoms, 8 k-points): 10 s (bands at 4 k-points) and 52 s (bands at 46 k-points) on 16 vCPUs.", "r²SCAN+SOC single point with band energies (32 atoms, 8 k-points, with a search for the band edges over many further k-points): 80 s on 16 vCPUs (Intel Xeon).", "Together these used 44 vCPU-minutes."]}}